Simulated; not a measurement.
{"formula": "C15H9I2N", "space_group": "P-1", "property": "effective masses", "method": {"name": "r²SCAN+rVV10 without spin–orbit coupling or phonons, as the bare bands' conductivity masses, averaged over each edge's carriers at 300 K", "program": "The DFT code and BoltzTraP2 26.3.1"}, "notes": ["A carrier's mass is the harmonic mean over directions.", "The distance to the next band is the least at one k-point, among the states within 0.1 eV of the edge.", "Spin–orbit coupling on its heavy atoms can change the masses markedly.", "Coordinates of k are in the reciprocal axes of the conventional cell.", "The remaining notes are on the crystal's structure and ground state.", "In a crystal of molecules, the gap in r²SCAN+rVV10 was typically 35 to 45% narrower than by G₀W₀ in our tests."], "structure": {"cell": {"a": 7.977, "b": 9.525, "c": 10.103, "alpha": 105.12, "beta": 97.01, "gamma": 113.4}, "sites": [["C", "2i", 0.0234, 0.2637, 0.3124], ["C", "2i", 0.0392, 0.2107, 0.5364], ["C", "2i", 0.036, 0.8286, 0.3513], ["C", "2i", 0.0663, 0.1483, 0.7534], ["C", "2i", 0.0556, 0.7639, 0.5767], ["C", "2i", 0.0784, 0.5763, 0.8108], ["C", "2i", 0.0785, 0.7233, 0.8132], ["C", "2i", 0.1752, 0.5661, 0.9289], ["C", "2i", 0.1784, 0.8603, 0.9349], ["C", "2i", 0.2086, 0.2755, 0.3254], ["C", "2i", 0.223, 0.2232, 0.5333], ["C", "2i", 0.2482, 0.1632, 0.7505], ["C", "2i", 0.2742, 0.7027, 0.0501], ["C", "2i", 0.2772, 0.8504, 0.0527], ["C", "2i", 0.3249, 0.1995, 0.6425], ["H", "2i", 0.0064, 0.1194, 0.8391], ["H", "2i", 0.0007, 0.47, 0.7164], ["H", "2i", 0.1767, 0.8412, 0.349], ["H", "2i", 0.1709, 0.4505, 0.9272], ["H", "2i", 0.178, 0.9748, 0.9383], ["H", "2i", 0.3281, 0.1448, 0.8336], ["H", "2i", 0.3463, 0.692, 0.1423], ["H", "2i", 0.3555, 0.9584, 0.1461], ["H", "2i", 0.4639, 0.2098, 0.6371], ["N", "2i", 0.3043, 0.2578, 0.4277], ["I", "2i", 0.319, 0.7621, 0.5755], ["I", "2i", 0.3521, 0.3351, 0.1686]], "relaxed_in": "r²SCAN+rVV10", "starting_structure": "a measured one from the Crystallography Open Database"}, "values": {"electron_mass_mₑ": 6.5, "electron_masses_by_direction_mₑ": {"at 8° from [1−10]": 3.5, "at 20° from [110]": 7.2, "at 8° from the normal to the ab plane": 26}, "electron_density_of_states_mass_mₑ": 6.2, "effective_density_of_conduction_states_at_300_K_per_cm3": 3.9e+20, "conduction_bottom_at": "zone-boundary point k = (0.5, 0, −0.5)", "distance_to_the_next_conduction_band_eV": 0.01, "hole_mass_mₑ": 3.1, "hole_masses_by_direction_mₑ": {"at 3° from a": 1.3, "at 7° from [01−1]": 7.1, "at 18° from [111]": 39}, "hole_density_of_states_mass_mₑ": 4.7, "effective_density_of_valence_states_at_300_K_per_cm3": 2.5e+20, "valence_top_at": "zone-boundary point k = (0.5, 0, 0)", "distance_to_the_next_valence_band_eV": 0.0}, "ground_state": {"method": "r²SCAN+rVV10", "program": "dft", "energy_above_hull_meV_per_atom": 260, "magnetic_order": "none"}, "notes_on_the_results": {"on_the_method": {"known_error": "We have no test on crystals of molecules or on bands as narrow as its electrons' and holes', whose masses depend strongly on the functional, and whose real carriers often hop as small polarons."}}, "run_times": {"this_property": ["r²SCAN+rVV10 single point with band energies, 5 runs (54 atoms, 18 k-points): from 35 s to 90 s (both of those: bands at 320 k-points) on 16 vCPUs, summing to 5.2 min.", "BoltzTraP2, band interpolation and Boltzmann transport (54 atoms, 7 bands, 405 irreducible k-points): 4 s on 4 vCPUs (AMD EPYC).", "Together these used 83 vCPU-minutes."]}}